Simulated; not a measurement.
{"formula": "VP2O7", "space_group": "P-1", "property": "effective masses", "method": {"name": "r²SCAN+U without spin–orbit coupling or phonons, as the bare bands' conductivity masses, averaged over each edge's carriers at 300 K", "program": "The DFT code and BoltzTraP2 26.3.1"}, "notes": ["A carrier's mass is the harmonic mean over directions.", "The distance to the next band is the least at one k-point, among the states within 0.1 eV of the edge.", "The moments are held in their order, which a real crystal may have lost at 300 K. Another order, even of nearly the same energy, can halve or double a heavy mass.", "Values are capped at 50 mₑ. A heavier mass is only rough, and the interpolation's noise can make it far too light.", "These masses can depend strongly on the U, and with the same U two codes differed by a quarter in one of our tests. Real carriers in such a crystal may hop as small polarons, which are left out.", "The remaining notes are on the crystal's structure and ground state.", "r²SCAN+U can choose the wrong magnetic order, or give one to a crystal that really has none.", "A U can give moments to a compound with one d electron that really has none, as it does the metal SrVO₃, and VO₂, whose ions really pair."], "caution": "Some of these results are doubtful; see the notes after them.", "structure": {"cell": {"a": 5.112, "b": 6.616, "c": 7.929, "alpha": 69.7, "beta": 87.49, "gamma": 88.11}, "sites": [["V", "2i", 0.2372, 0.2013, 0.2295], ["P", "2i", 0.2411, 0.1068, 0.6708], ["P", "2i", 0.2849, 0.4678, 0.8022], ["O", "2i", 0.0371, 0.9485, 0.2567], ["O", "2i", 0.0881, 0.6498, 0.7408], ["O", "2i", 0.2031, 0.2966, 0.9829], ["O", "2i", 0.2735, 0.1185, 0.4754], ["O", "2i", 0.2843, 0.3484, 0.6587], ["O", "2i", 0.4378, 0.461, 0.1981], ["O", "2i", 0.447, 0.9631, 0.7866]], "relaxed_in": "r²SCAN+U (U = 1 eV on V)", "starting_structure": "a calculated one from the Alexandria database"}, "values": {"electron_mass_mₑ": 18, "electron_masses_by_direction_mₑ": {"at 11° from the normal to the ab plane": 7.6, "at 10° from b": 31, "normal to the bc plane": "over 50"}, "electron_density_of_states_mass_mₑ": 15, "effective_density_of_conduction_states_at_300_K_per_cm3": 1.4e+21, "distance_to_the_next_conduction_band_of_its_spin_eV": 0.01, "hole_mass_mₑ": 7.9, "hole_masses_by_direction_mₑ": {"along a": 3.3, "at 3° from b": 14, "normal to the ab plane": "over 50"}, "hole_density_of_states_mass_mₑ": 8.7, "effective_density_of_valence_states_at_300_K_per_cm3": 6.5e+20, "distance_to_the_next_valence_band_of_its_spin_eV": 0.02}, "ground_state": {"method": "r²SCAN+U", "program": "dft", "energy_above_hull_meV_per_atom": 0, "magnetic_order": "antiferromagnetic", "kind_of_order_is_decided_in_this_method": false}, "notes_on_the_results": {"notes": ["Electrons: 7.57 mₑ at 11° from the normal to the ab plane, 31.0 at 10° from b and 240 normal to the bc plane, with a harmonic mean of 17.8. Their density-of-states mass, with all bands and valleys, is 14.9 mₑ. At the edge's own wavevector, the next band of its spin lies 0.04 eV higher. Among the states within 0.1 eV of the edge, that vertical distance falls to about 0.01 eV.", "Holes: 3.31 mₑ along a, 14.2 at 3° from b and 130 normal to the ab plane, with a harmonic mean of 7.88. Their density-of-states mass, with all bands and valleys, is 8.72 mₑ. At the edge's own wavevector, the next band of its spin lies 0.07 eV lower. Among the states within 0.1 eV of the edge, that vertical distance falls to about 0.02 eV.", "The gap of these bands, 1.26 eV, is well under HSE06's, 2.91, but HSE06 can overstate the gaps of such compounds, so either may be the nearer.", "The magnetic cell is twice as large as the crystal's primitive cell. That folds the bands, so the next band can be the same one, brought from another wavevector.", "The remaining notes are on the crystal's structure and ground state.", "The magnetic order is undecided, since the lowest states are too close to rank with confidence.", "The gap depends on the order: in r²SCAN+U and on the same k-points, another state, with a net moment of 1.0 μB per formula unit, has a gap that is 0.29 eV narrower."], "on_the_method": {"known_error": "We have no test on magnets or on bands as narrow as its electrons' and holes', whose masses depend strongly on the functional and the U, and whose real carriers often hop as small polarons."}}, "run_times": {"this_property": ["r²SCAN+U single point with band energies, 5 runs (40 atoms, 80 k-points, spin-polarised): from 33 s (bands at 1 k-point) to 3.4 min (bands at 320 k-points) on 16 vCPUs (AMD EPYC), summing to 9.5 min.", "BoltzTraP2, band interpolation and Boltzmann transport (40 atoms, 12 bands, 324 irreducible k-points): 6 s on 4 vCPUs (AMD EPYC).", "Together these used 2.5 vCPU-hours."]}}